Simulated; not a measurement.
{"step": "Cu(hfac)2* → Cu(CF3C(O)CC(CF3)O)(hfac)* + H*", "covered_by": "hfac*, 1 in the cell, or 0.5 a nm²", "abbreviations": {"hfac": "hexafluoroacetylacetonate, C5HO2F6"}, "face": "θ-CuAl₂(001)", "about": "Part of a network of reactions for the thermal atomic layer deposition of CuAl2 on itself. The slab was cut from the crystal at rev-vdW-DF2's lattice (a = 6.044, c = 4.870 Å), and is 7.1 Å thick, with its lowest 55% of atoms held and Al outermost. In rev-vdW-DF2 it had the lowest surface energy of 29 endings of 9 low-index faces that aren't polar, each in its smallest cell, at chemical potentials midway between those of the film's equilibria with its two neighbouring solids. In rev-vdW-DF2's tests of this slab with Cl, CO and an adatom, a finer k-mesh than the energies' moved an energy of adsorption by up to 0.07 eV (5.8%), a wider cell (where the site was the same) by 0.02 eV (1.8%), and more held layers by 0.10 eV (8.0%), where the percentages are of those energies' mean size. The film is taken to be this form of the crystal, though it may grow in another, or be amorphous.", "method": "Plane-wave PAW DFT in our DFT code. rev-vdW-DF2 made the structures and vibrations, from starts that learned potentials proposed, and r²SCAN+rVV10, optB88-vdW and RPBE are single points on those structures. optB88-vdW is close kin to rev-vdW-DF2, so their agreement shows little. RPBE has no dispersion, so it binds large fragments too weakly, to the slab and to each other. A star marks what is adsorbed. Energies are electronic, with no zero-point energy unless they say so. PET-MAD ran with D3 dispersion. The slab is Al80Cu30, with its lowest 60 atoms held, in a cell of 1.83 nm² by 25 Å, with a dipole correction. Its k-mesh is 2×2 shifted for structures and 3×3 for energies, which are extrapolated from a Gaussian smearing of 0.2 eV. Each energy had a search for lower electronic states. rev-vdW-DF2's also tested for a magnet, and the other methods have spin only where it found one. In a bond or a structure the slab's atoms are marked (s) and the layer's (l), and z is from the slab's highest atom under the layer alone. Atoms count as bonded within 1.22 times the sum of their covalent radii plus 0.1 Å, and hollows of different stacking aren't told apart. Wavenumbers are with the slab held still, so by the reduced mass the stretch of a bond to one of its atoms is too low, by up to about half where that atom is much the lighter. The layer is held still too, so the stretch of a heavy atom's bond to one of its light atoms can be several times too low. The layer's copies are spectators, and whatever the equation names is added to them. Every structure has that same count, which stay whole on the slab but are arranged anew, and its energy is taken against the layer alone, as its own search arranged it, which needn't be the lowest way. What is added can squeeze the spectators into the rest of a small cell, which can cost more than on a wide face at this coverage. Only a metal atom that is added, bare or in a complex, may bond to spectators, and not if one of its ligands is their like. Any other bond to one counts as another species, and so as another step. Whether such a layer would form, or last at a process's temperature, isn't tested here. Each reactant and product is at its lowest found, in a cell of its own with the whole layer. But Cu(hfac)2* was sought by landing the free molecule, so a lower form may lie behind a barrier. A path may pass through such a form, and the values still count from the given one.", "the_layer_alone_in_rev-vdW-DF2": {"copies_by_their_bonds": {"C to 1 Al (×2); C to 2 Al; O to 2 Al (×2)": 1}, "it_rebuilds_the_face": "It moves atoms of the slab by up to about 0.9 Å."}, "search": "The learned potential PET-MAD began 18 scans and 40 guesses with the bonds half made, tried tops in 112 further arrangements of the spectators, and refined the lowest. DFT tried 3 of its lowest paths, and a lower one may exist. Moves between sites, of the spectators too, are taken to be faster than the step.", "known_errors": ["Against 15 barriers of small molecules on Ru, Rh, Ir and NiAl, derived from measurements (three are those of functionals that match molecular beams, one of them RPBE), the mean absolute error was 0.41 eV (46% of the mean size) in rev-vdW-DF2, 0.50 (55%) in r²SCAN+rVV10, 0.35 (39%) in optB88-vdW and 0.16 (18%) in RPBE. On average rev-vdW-DF2 put the 7 from the gas 0.56 eV (77%) too low, the 5 splittings on the surface 0.29 eV (31%) too low and the 3 recombinations 0.28 eV (22%) too high. In rev-vdW-DF2, 29 differences between them of over 0.2 eV (0.87 on average) were 58% off, and 86% had the right sign. So rev-vdW-DF2 missed our pass mark (0.2 eV and 25%, with differences under 50% off and 85% right in sign). RPBE met it. Trends between faces are barely tested. No measured case had a halogen, a precursor or a large ligand, or was on Mo or a silicide.", "In all 26 whole reactions that were checked against tabulated enthalpies (of metal halides, carbonyls and RuO₄), all four methods put the way from the gaseous precursor to the film too far uphill, by a mean 1.6 to 1.9 eV a molecule (47% to 57% of the mean size). Their spread doesn't show this error, and how it's shared among the steps is unknown.", "That check is of clean faces. Among spectators only two values were checked, water's binding among O on Ru and CO's barrier to burning among O on Rh (with 0.44 of a layer, against the measured 0.5), and the mean absolute error was 0.18 eV (20% of the mean size) in rev-vdW-DF2, 0.33 (37%) in r²SCAN+rVV10, 0.18 (21%) in optB88-vdW and 0.27 (30%) in RPBE. These are too few for a pass.", "A lower arrangement may exist. A fragment that is no step's reactant has seldom had such a start.", "Of 161 random states and tops on covered faces, a search twice as long from another seed found one lower by over 0.1 eV for 29 (18%), by 1.12 eV at most, and only a higher one for 25. It found one for 1 of the 2 that had none.", "In 14 random cases with no spin in the narrower cells, VASP's r²SCAN+rVV10 gave the saddles' heights over their two ends within 0.008 eV of this program's on average (1.0% of their mean size), and 0.04 eV at worst."], "outcome": "The top is a saddle that was converged on DFT's forces, with a negative curvature along its mode. DFT relaxations from its two sides gave the structures before and after it. Those could stop at 0.05 eV/Å, so either may be a shelf and no true minimum.", "top_above_the_reactants_eV": {"covered": {"rev-vdW-DF2": 2.48, "r²SCAN+rVV10": 2.82, "optB88-vdW": 2.43, "RPBE": 2.47, "range": "0.39 eV, 15% of their mean size (0.39 eV without RPBE)"}, "clean": {"rev-vdW-DF2": 2.24, "r²SCAN+rVV10": 2.59, "optB88-vdW": 2.13, "RPBE": 2.33}}, "top_above_the_free_molecule_eV": {"covered": {"rev-vdW-DF2": -3.34, "r²SCAN+rVV10": -3.57, "optB88-vdW": -3.86, "RPBE": -0.13, "range": "3.73 eV, 137% of their mean size (0.52 eV without RPBE)", "signs": "agree"}, "clean": {"rev-vdW-DF2": -3.92, "r²SCAN+rVV10": -3.91, "optB88-vdW": -4.46, "RPBE": -0.94}}, "rise_of_the_top_from_the_clean_face_eV": {"rev-vdW-DF2": 0.58, "r²SCAN+rVV10": 0.34, "optB88-vdW": 0.6, "RPBE": 0.82, "range": "0.48 eV, 82% of their mean size (0.26 eV without RPBE)", "signs": "agree"}, "entrance": "PET-MAD pressed the molecule through the layer onto the slab and lifted it off in several ways, and DFT relaxed only the highest point of the lowest one or two, with the height of its centre held and springs that keep its bonds from stretching far, which can raise it. A point whose layer then moved by over 0.8 Å is passed over, so the easiest way in may be lower. It lay 4.1 Å from the slab, and at -0.28 eV against the free molecule in rev-vdW-DF2. So no clear barrier over the gas was seen, but the potential may hide one further in.", "rates": {"about": "By transition-state theory, at kT/h over the highest in free energy of the top and the two sides, with no tunnelling, diffusion or count of equivalent paths. Where two fragments meet, a constant is per site, and is to be multiplied by both coverages. The adsorbate's atoms vibrate harmonically on a rigid slab, with imaginary modes and those under 50 cm⁻¹ raised to that, which understates the entropy of what is loosely bound. They leave out the layer's own vibrations and the entropy of its arrangements. The products apart have no energy here, so no rise to them is counted.", "°C": [200, 300, 400], "forward": {"rev-vdW-DF2_zero_point_change_to_the_top_eV": -0.25, "rev-vdW-DF2_prefactor_over_the_top_at_300_°C_per_s": "1.1e+13", "log10_rate_constant_per_s": {"rev-vdW-DF2": [-10.9, -6.6, -3.6], "r²SCAN+rVV10": [-14.5, -9.6, -6.1], "optB88-vdW": [-10.3, -6.1, -3.2], "RPBE": [-10.7, -6.5, -3.5], "range": [4.2, 3.5, 2.9], "range_without_RPBE": [4.2, 3.5, 2.9]}}, "from_the_gas": {"about": "Of an ideal gas that is trapped at every collision, and then either leaves or takes this step, on 15 sites a nm². It assumes a free way to where the path begins, which may be a ready hole in the layer, so the real chance may be orders of magnitude lower.", "collisions_per_site_and_s_at_10_Pa": [3700.0, 3400.0, 3100.0], "log10_chance_per_collision_if_the_way_in_is_free": {"rev-vdW-DF2": [0.0, 0.0, 0.0], "r²SCAN+rVV10": [0.0, 0.0, 0.0], "optB88-vdW": [0.0, 0.0, 0.0], "RPBE": [-3.3, -3.9, -4.2], "range": [3.3, 3.9, 4.2], "range_without_RPBE": [0.0, 0.0, 0.0]}}}, "in_rev-vdW-DF2": {"apart": {"Cu(hfac)2*": "Cu to 4 Al and 1 Cu; O to 1 Al (×3); C to 1 Al (×2); F to 1 Al; O to 2 Al"}, "along_the_path": {"before": {"eV_against_the_top_on_the_structures_mesh": -2.33, "parting_C4–H5_Å": 1.1, "bonded": "Cu to 3 Al; C to 1 Al (×3); O to 2 Al; O to 1 Al (×2); F to 1 Al"}, "top": {"eV_against_the_top_on_the_structures_mesh": 0.0, "parting_C4–H5_Å": 1.84, "bonded": "Cu to 3 Al; C to 1 Al (×3); H to 1 Al; O to 2 Al; O to 1 Al (×2); F to 1 Al"}, "after": {"eV_against_the_top_on_the_structures_mesh": -1.27, "parting_C4–H5_Å": 3.21, "bonded": "Cu to 3 Al; C to 1 Al (×3); H to 2 Al; O to 2 Al; O to 1 Al (×2); F to 1 Al"}}, "at_the_top": {"bonds_to_the_slab_Å": {"Cu1–Al(s)": [2.37, 2.47, 2.68], "C4–Al(s)": [2.07], "H5–Al(s)": [1.88], "C6–Al(s)": [2.04], "O7–Al(s)": [1.85, 1.94], "O16–Al(s)": [1.81], "C20–Al(s)": [2.1], "O21–Al(s)": [1.75], "F23–Al(s)": [2.14]}, "own_bonds_Å": {"Cu1–O2": 1.93, "O2–C3": 1.28, "C3–C4": 1.41, "C4–C6": 1.5, "C6–O7": 1.52, "C6–C8": 1.52, "C8–F9": 1.36, "C8–F10": 1.38, "C8–F11": 1.35, "C3–C12": 1.54, "C12–F13": 1.35, "C12–F14": 1.38, "C12–F15": 1.34, "Cu1–O16": 2.16, "O16–C17": 1.35, "C17–C18": 1.34, "C18–C20": 1.49, "C20–O21": 1.42, "C20–C22": 1.51, "C22–F23": 1.43, "C22–F24": 1.34, "C22–F25": 1.35, "C17–C26": 1.51, "C26–F27": 1.38, "C26–F28": 1.36, "C26–F29": 1.34}, "bader_charge_e": -6.01, "bader_charges_e": {"Cu1": -0.28, "O2": -1.1, "C3": 0.78, "C4": -0.59, "C6": -0.17, "O7": -1.39, "C8": 1.71, "F9": -0.64, "F10": -0.65, "F11": -0.62, "C12": 1.72, "F13": -0.64, "F14": -0.64, "F15": -0.62, "O16": -1.34, "C17": 0.58, "C18": -0.03, "C20": 0.04, "O21": -1.32, "C22": 1.63, "F23": -0.7, "F24": -0.61, "F25": -0.64, "C26": 1.71, "F27": -0.64, "F28": -0.62, "F29": -0.63}, "work_function_eV": {"the_layer_alone": 4.75, "with_it": 5.02}, "wavenumbers_cm-1": "1316i 34 39 41 45 47 54 58 64 70 74 80 93 103 113 120 127 142 147 154 167 182 188 214 225 232 259 268 282 290 299 307 325 332 354 371 381 447 448 468 475 489 490 496 501 513 537 548 568 597 609 612 657 662 671 674 693 707 723 743 774 800 823 885 887 896 951 979 997 1003 1020 1050 1053 1091 1115 1121 1132 1141 1146 1191 1199 1261 1290 1333 1398 1647 3095", "to_the_nearest_spectators_Å": ["F29–F(l) 3.12"], "structure_Å": "Cu1 0.00 0.00 1.21; O2 -1.18 0.92 2.42; C3 -1.82 2.00 2.14; C4 -2.92 2.11 1.27; H5 -3.69 3.75 0.96; C6 -3.85 0.96 1.06; O7 -3.16 -0.27 0.48; C8 -4.54 0.49 2.34; F9 -5.38 1.45 2.79; F10 -5.31 -0.63 2.08; F11 -3.72 0.15 3.35; C12 -1.20 3.24 2.81; F13 -2.01 4.31 2.82; F14 -0.04 3.61 2.16; F15 -0.85 2.97 4.08; O16 0.50 -2.10 1.22; C17 1.13 -2.97 2.03; C18 0.94 -4.30 2.03; H19 1.57 -4.90 2.69; C20 -0.07 -5.02 1.20; O21 -1.29 -4.32 1.02; C22 -0.37 -6.30 1.96; F23 -1.36 -7.07 1.27; F24 -0.91 -6.12 3.17; F25 0.70 -7.11 2.09; C26 2.14 -2.29 2.93; F27 3.15 -1.72 2.18; F28 1.57 -1.27 3.61; F29 2.72 -3.12 3.81; Al(s) 0.41 -1.95 -0.59; Al(s) -1.69 0.06 -0.59; Al(s) 1.24 0.92 -0.59; Al(s) -2.53 3.24 -0.42; Al(s) -5.18 1.32 -0.44; Al(s) -4.01 -1.74 -0.47; Al(s) 0.78 -5.29 -0.70; Al(s) -2.26 -4.14 -0.42; Al(s) -1.57 -7.81 -0.73; F(l) 4.57 -5.58 3.25"}}, "doubts": ["Some of these results are doubtful; see the notes after them."], "notes_on_the_results": {"doubts": ["In rev-vdW-DF2 1 of 3 starts of Cu(hfac)2* didn't stay as they were. The lowest of those became Cu(hfac)* + hfac*, 0.17 eV below the given state, which may be short-lived.", "On PET-MAD 6 of 56 starts of Cu(hfac)2* broke up, so it may split where it reaches the slab, as most of those starts put it in a ready hole in the layer. Its state is only the lowest that stayed whole.", "On PET-MAD 41 of 112 starts of Cu(hfac)2* on the clean face broke up, so it may split as it lands. Its state is only the lowest that stayed whole.", "The top, with the layer, moves an atom of the slab by about 0.92 Å, so it doesn't simply lie on the face as that was cut.", "The clean face's top moves an atom of the slab by 0.8 Å, so it doesn't simply lie on the face as that was cut."]}, "run_times": ["a search for a fragment's layers with the learned potential PET-MAD (208 atoms): 3,384 s on 16 vCPUs (AMD EPYC).", "anneals by molecular dynamics, and relaxations with a learned potential, and not DFT (124 atoms): 115 s on one shared H100.", "relaxations with a learned potential, and not DFT (124 atoms): 2 s on one shared H100.", "rev-vdW-DF2 relaxation of a slab in our DFT code, 6 runs (124 atoms): 110 to 208 s each on 16 vCPUs (AMD EPYC).", "rev-vdW-DF2 single point on a slab in our DFT code, with a search for lower electronic states, 3 runs (124 to 153 atoms): 48 to 505 s each on 16 vCPUs (AMD EPYC).", "a search for a fragment's poses with the learned potential PET-MAD (139 atoms): 3,090 s on 16 vCPUs (AMD EPYC).", "a search for a step's saddles with the learned potential PET-MAD, 2 runs (139 to 153 atoms): 3,130 to 5,353 s each on 16 vCPUs (AMD EPYC, Intel Xeon).", "a search for a fragment's poses among spectators with the learned potential PET-MAD (153 atoms): 1,501 s on 16 vCPUs (AMD EPYC).", "rev-vdW-DF2 search for a saddle and its ends in our DFT code, with the learned potential PET-MAD choosing the steps (153 atoms): 1,697 s on 16 vCPUs (AMD EPYC).", "r²SCAN+rVV10 single point on a slab in our DFT code, with a search for lower electronic states, 2 runs (124 to 153 atoms): 200 to 516 s each on 16 vCPUs (AMD EPYC, Intel Xeon).", "optB88-vdW single point on a slab in our DFT code, with a search for lower electronic states, 2 runs (124 to 153 atoms): 74 to 106 s each on 16 vCPUs (AMD EPYC).", "RPBE single point on a slab in our DFT code, with a search for lower electronic states, 2 runs (124 to 153 atoms): 59 to 61 s each on 16 vCPUs (AMD EPYC).", "rev-vdW-DF2 force constants of an adsorbate by finite differences in our DFT code, 5 runs (153 atoms): 994 to 2,199 s each on 16 vCPUs (AMD EPYC, Intel Xeon)."]}